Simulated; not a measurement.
{"formula": "Ca4SiN4", "space_group": "P2_1/c", "property": "point defect", "of": {"defect": "Al on Si's site"}, "method": {"name": "HSE06 supercell at one k-point, with the atoms held where r²SCAN left them after a search in PBEsol, and corrected for its size", "program": "VASP 6.6.1, with our DFT code for the band gap and the permittivities, and pydefect 0.10.1 for the correction", "known_error": "Only two deep acceptors' levels were checked, which were 0.06 and 0.13 eV deeper than measured; it binds localised holes less deeply than our study in r²SCAN, by up to 2 eV in the widest gaps."}, "notes": ["Charges from +3 to −1 were calculated, in a supercell of 72 atoms whose images lie 10.9 Å apart. There, at one mean-value k-point, away from Γ, VASP relaxed 16 defect structures with PBEsol, and then, with r²SCAN, the best at each charge that the defect held. A relaxation stops, often at its first step in the second functional, once it is predicted to gain under 4 meV more in the first or 8 meV in the second, and that gain is counted. One that runs out of steps may have up to 50 meV left. The size correction (after Kumagai and Oba) uses a static permittivity of 13.2 to 17.7 by axis.", "This Al has no valence electron left to give once the defect's charge is −1, so at +1 the further holes are on the host's atoms. Only the nearest neighbours are listed, so longer bonds may be left out.", "The remaining notes are on the crystal's structure and ground state.", "The gap in r²SCAN is typically 20 to 30% too narrow, by our tests."], "caution": "Some of these results are doubtful; see the notes after them.", "structure": {"cell": {"a": 9.138, "b": 5.958, "c": 10.952, "beta": 116.29}, "sites": [["Ca", "4e", 0.0459, 0.0805, 0.3787], ["Ca", "4e", 0.149, 0.0776, 0.154], ["Ca", "4e", 0.3548, 0.6514, 0.2317], ["Ca", "4e", 0.4194, 0.244, 0.4563], ["Si", "4e", 0.233, 0.6464, 0.4516], ["N", "4e", 0.0941, 0.7458, 0.5114], ["N", "4e", 0.1626, 0.0684, 0.8256], ["N", "4e", 0.3001, 0.621, 0.8885], ["N", "4e", 0.3984, 0.5306, 0.6047]], "relaxed_in": "r²SCAN", "starting_structure": "a measured one from the Crystallography Open Database"}, "values": {"host_band_gap_eV": 2.46, "stable_charges": [2, 1, 0, -1], "transition_levels": [{"charges": "+2/+1", "above_valence_band_eV": 0.36, "below_conduction_band_eV": 2.1}, {"charges": "+1/0", "above_valence_band_eV": 0.4, "below_conduction_band_eV": 2.06}, {"charges": "0/-1", "above_valence_band_eV": 0.59, "below_conduction_band_eV": 1.88}]}, "ground_state": {"method": "r²SCAN", "program": "our DFT code", "energy_above_hull_meV_per_atom": 0, "magnetic_order": "none"}, "notes_on_the_results": {"notes": ["VASP then ran HSE06 on four of the defect's structures and on the perfect cell, with the atoms held. Those are the states that were stable in r²SCAN or might become so, and the hybrid hasn't tested any other charge. The valence-band top is the perfect cell's highest level, moved by r²SCAN's step from its k-point to the true top, and the gap of 2.5 eV is HSE06's by our DFT code.", "As the Fermi level rises through the gap, the defect's charge goes from +2 to +1, then 0, then −1. (+2/+1) lies 0.36 eV above the valence-band top and 2.10 eV below the conduction-band bottom. (+1/0) lies 0.40 eV above the valence-band top and 2.06 eV below the conduction-band bottom. (0/−1) lies 0.59 eV above the valence-band top and 1.88 eV below the conduction-band bottom.", "Counting from the valence-band top, the study from r²SCAN's energies, in the same gap, has (+2/0) unsettled at 0.25 eV; (0/−1) at 0.73 eV. That study's energy at a charge of 0 isn't plain r²SCAN's, whose self-interaction tends to spread a carrier. The trapped hole's energy is taken from its orbital, as calculated in the same structure without that carrier.", "At a charge of −1, it has 4 N at 1.89 to 1.97 Å, where Si had 4 N at 1.77 to 1.82 Å. At a charge of 0, with one unpaired electron and 88% of the atoms' spin on two N, it has 4 N at 1.87 to 1.96 Å, where Si had 4 N at 1.77 to 1.82 Å. At a charge of +1, it has 4 N at 1.83 to 1.90 Å, where Si had 4 N at 1.77 to 1.82 Å, and lies 0.3 Å off the site, and one N atom has moved 1.3 Å off its site, and two N have formed a bond of 1.67 Å. At a charge of +2, with one unpaired electron and 86% of the atoms' spin on two N, it has 4 N at 1.81 to 1.94 Å, where Si had 4 N at 1.77 to 1.82 Å, and lies 0.4 Å off the site, and one N atom has moved 1.3 Å off its site, and two N have formed a bond of 1.45 Å.", "With self-interaction taken out, the study in r²SCAN traps a hole 0.73 eV from the valence-band top, at a charge of 0. Methods can differ by half an eV or more on such a carrier, even on one structure.", "The charges +1 and 0 are stable by 0.09 eV at most, which is within this method's error, so they may not all be stable. In the study in r²SCAN, the last hole at a charge of +2 and +1 is bound hardly more deeply, if at all, than one that traps itself in the perfect crystal, which gains 0.31 eV with its self-interaction avoided. So it may belong or pass to the host, and those charges may not be stable. HSE06 often makes so wide a gap too narrow, by a few tenths of an eV or, in the widest, by over 2 eV, so levels may lie further from one edge or both than is given, and one just inside the true gap may be missed.", "The remaining notes are on the crystal's structure and ground state.", "Learned potentials relaxed some other structures of this formula and put them higher, and DFT didn't calculate them, so one may still be lower."]}, "run_times": {"this_property": ["Our DFT code, r²SCAN single point (36 atoms, 24 k-points): 13 s on 4 vCPUs (Intel Xeon 6975P-C).", "Our DFT code, HSE06 single point (36 atoms, 24 k-points): 2.1 min on 32 vCPUs (AMD EPYC).", "Our DFT code, r²SCAN single point with band energies (36 atoms, 50 k-points, bands at 4 k-points): 9 s on 16 vCPUs (AMD EPYC).", "Our DFT code, r²SCAN DFPT Γ-point phonons, permittivity and Born charges with their ground state (36 atoms, 36 k-points, further k-points of its own for the field's response): 1.9 min on 16 vCPUs (AMD EPYC).", "pydefect, finite-size charge corrections, 27 runs: 2 to 4 s each on 4 vCPUs, summing to 61 s.", "Its runs, timed or not, include those on the perfect crystal, and the semilocal search for the defect's structures."]}}